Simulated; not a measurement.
{"subject": "Diffusion of Mo along the Σ5 (210)[001] symmetric tilt boundary of W (bcc)", "series": ["Solutes and the host's own atoms diffusing along the Σ5 (210)[001] symmetric tilt boundary of W (bcc), in which the moving element changes", "Diffusion of Mo along grain boundaries of W (bcc), in which the boundary changes", "Diffusion of Mo along the Σ5 (210)[001] symmetric tilt boundary of metals, in which the host changes"], "method": "Plane-wave PAW r²SCAN, at a cutoff of 450 eV, with no spin–orbit coupling, zero-point energy, tunnelling or entropy. The periodic cell has 146 sites and one defect, 7.1 Å from its images. Its size is fixed, as are the atoms at its second boundary, 13.2 Å away. The perfect crystal's cell has 128 sites, and meshes that are about as dense. A learned potential proposed the defect's forms and the hops between them, some of several atoms at once, within about 4.5 Å of the boundary. An optimiser of ours then relaxed on r²SCAN's forces the forms that might be lowest, and the forms and saddles of the lowest routes, aiming at 0.03 eV/Å, on 4 k-points and with a Gaussian smearing of 0.25 eV. Those runs had no spin. It passed by those of the host's hops that the potential, corrected by the case's DFT results, put about 0.3 eV or more under their route's top. For some lesser hop it found only a path that stays under the route's top, and no saddle. Hops in which atoms pass from site to site in a ring round the cell were left out. Each relaxed hop was traced from end to end, in steps that move no atom by more than about 1 Å, so a short one may have no points but its ends and its top. No frequencies were calculated. Each energy is a single point on 24 k-points, with a search for lower electronic states, extrapolated from a smearing of 0.15 eV. There the program solves a few k-points and interpolates to the rest, and the search's trials take a coarser mesh. The other methods are such single points on r²SCAN's deciding structures, on 24 k-points, scaled to their own volume of W: PBEsol (330 eV, lengths × 0.9952) and RPBE (330 eV, lengths × 1.0091). Lengths, charges and moments are r²SCAN's. A route is a chain of hops that carries Mo on without end, at least partly along the named direction, and its migration barrier is its highest point over that defect's lowest form. A guest and its vacancy or extra atom travel together, within about half the cell's width, so routes on which they part are left out. Each activation energy counts from the lowest state in its own cell, so where the boundary binds the mover it can have a higher one than the crystal and still carry more. An activation energy adds the cost of forming that defect from the lowest state of Mo in the same cell, with the host's atoms taken from or given to the perfect crystal.", "known_errors": "In random cases without a gap, a second search, twice as hard and on another potential, changed the easiest direction's value by 0.03 eV on average (2% of the mean value), and by over 0.1 eV in 4 of 32, and the other direction's by 0.02 eV on average (1% of the mean value), and by over 0.1 eV in 3 of 32. In tests, mostly of metals' grain boundaries, a new search in a cell of about twice the area changed the easiest direction's value by 0.15 eV on average (8% of the mean value), and by over 0.1 eV in 7 of 12, and the other direction's by 0.13 eV on average (6% of the mean value), and by over 0.1 eV in 3 of 11. One ordered boundary or interface at 0 K isn't a real one, which is more disordered and has many routes.", "lab_check": "This sort missed its lab check, of activation energies in metals. Differences between guests in one metal were off by 0.41 eV, or 148% of their measured size. Differences between metals' self-diffusion were off by 0.50 eV, or 54% of their measured size. Most guests' measurements are of the triple product, which includes segregation, and were compared with the route's top over the guest in the perfect crystal. The median of three of our higher-energy boundaries stood for a polycrystal. Each was taken in its easiest direction, though a real polycrystal needs the harder ones too.", "clean_boundary": {"method": "r²SCAN", "crystal": "bcc", "sigma": 5, "disorientation_deg": 36.87, "energy_J_m2": 2.856, "excess_volume_A": 0.3, "work_of_separation_J_m2": 5.21, "roomiest_hole_radius_A": 2.09, "roomiest_hole_radius_in_the_bulk_A": 1.77, "repeat_in_coincidence_cells": 4, "found_by": "A search of 7,752 trials on interatomic potentials, ranked by the learned PET-MAD, varied the grains' slide, the boundary's number of atoms and its repeat, at the crystal's composition. r²SCAN relaxed the lowest candidates, and this is the lowest of those that ended soundly, or the simplest that ties with it. Another form lies within 3% of its energy."}, "doubts": ["Some of these results are doubtful; see the notes after them."], "in_the_perfect_crystal": [{"defect": "Mo on a site", "searched": {"PET-MAD": {"starts": 5, "forms": 1}, "r²SCAN": {"forms": 1}}, "forms": [{"form": "A", "Mo": {"neighbours_A": {"W": [2.74, 2.74, 2.74, 2.74, 2.74, 2.74, 2.74, 2.74, 3.17, 3.17, 3.17, 3.17, 3.17, 3.17]}, "next_atom_beyond_those_A": 4.48, "Voronoi_volume_A3": 15.9, "from_the_nearest_W_site_A": 0.0, "Bader_charge_e": 0.17}, "over_the_lowest_form_eV": {"r²SCAN": 0.0}}], "lowest_form_over_the_lowest_state_of_Mo_here_eV": {"r²SCAN": 0.0, "PBEsol": 0.0, "RPBE": 0.0}}, {"defect": "Mo in place of W, with one W vacancy", "searched": {"PET-MAD": {"starts": 25, "forms": 5, "paths": 17}, "r²SCAN": {"forms": 5, "paths": 2, "further_tops_looked_at": 2}}, "forms": [{"form": "A", "Mo": {"neighbours_A": {"W": [2.72, 2.72, 2.72, 2.74, 2.74, 2.74, 2.75, 3.14, 3.14, 3.15, 3.18, 3.18, 3.19]}, "next_atom_beyond_those_A": 4.44, "Voronoi_volume_A3": 17.4, "from_the_nearest_W_site_A": 0.02, "Bader_charge_e": 0.22}, "emptiest_W_site_before_it_was_emptied": {"neighbours_A": {"W": [2.74, 2.74, 2.74, 2.74, 2.74, 2.74, 2.74, 2.74, 3.17, 3.17, 3.17, 3.17, 3.17, 3.17]}, "next_atom_beyond_those_A": 4.48, "Voronoi_volume_A3": 15.9}, "nearest_atom_to_that_site_now_A": 2.71, "Mo_to_that_A": 2.72, "over_the_lowest_form_eV": {"r²SCAN": 0.0}}, {"form": "B", "Mo": {"neighbours_A": {"W": [2.74, 2.74, 2.74, 2.75, 2.75, 2.75, 2.75, 2.76, 3.16, 3.16, 3.16, 3.18, 3.18, 3.18]}, "next_atom_beyond_those_A": 4.47, "Voronoi_volume_A3": 15.9, "from_the_nearest_W_site_A": 0.02, "Bader_charge_e": 0.17}, "emptiest_W_site_before_it_was_emptied": {"neighbours_A": {"W": [2.74, 2.74, 2.74, 2.74, 2.74, 2.74, 2.74, 2.74, 3.17, 3.17, 3.17, 3.17, 3.17, 3.17]}, "next_atom_beyond_those_A": 4.48, "Voronoi_volume_A3": 15.9}, "nearest_atom_to_that_site_now_A": 2.72, "Mo_to_that_A": 5.47, "over_the_lowest_form_eV": {"r²SCAN": 0.02}}, {"form": "C", "Mo": {"neighbours_A": {"W": [2.74, 2.74, 2.74, 2.74, 2.74, 2.74, 2.74, 2.75, 3.16, 3.16, 3.16, 3.17, 3.17, 3.18]}, "next_atom_beyond_those_A": 4.47, "Voronoi_volume_A3": 15.9, "from_the_nearest_W_site_A": 0.01, "Bader_charge_e": 0.18}, "emptiest_W_site_before_it_was_emptied": {"neighbours_A": {"W": [2.74, 2.74, 2.74, 2.74, 2.74, 2.74, 2.74, 2.74, 3.17, 3.17, 3.17, 3.17, 3.17, 3.17]}, "next_atom_beyond_those_A": 4.48, "Voronoi_volume_A3": 15.9}, "nearest_atom_to_that_site_now_A": 2.72, "Mo_to_that_A": 4.47, "over_the_lowest_form_eV": {"r²SCAN": 0.03}}, {"form": "D", "Mo": {"neighbours_A": {"W": [2.72, 2.72, 2.72, 2.72, 2.76, 2.76, 2.76, 2.76, 3.16, 3.16, 3.16, 3.16, 3.2]}, "next_atom_beyond_those_A": 4.44, "Voronoi_volume_A3": 16.1, "from_the_nearest_W_site_A": 0.03, "Bader_charge_e": 0.07}, "emptiest_W_site_before_it_was_emptied": {"neighbours_A": {"W": [2.74, 2.74, 2.74, 2.74, 2.74, 2.74, 2.74, 2.74, 3.17, 3.17, 3.17, 3.17, 3.17, 3.17]}, "next_atom_beyond_those_A": 4.48, "Voronoi_volume_A3": 15.9}, "nearest_atom_to_that_site_now_A": 2.71, "Mo_to_that_A": 3.14, "over_the_lowest_form_eV": {"r²SCAN": 0.05}}], "lowest_form_over_the_lowest_state_of_Mo_here_eV": {"r²SCAN": 3.53, "PBEsol": 3.36, "RPBE": 3.16}, "main_hops": [{"hop": 1, "between_forms": ["A", "A"], "atoms_that_move_A": [["Mo", 2.7]], "Mo_at_the_top": {"neighbours_A": {"W": [2.66, 2.66, 2.67, 2.7, 2.7, 2.71]}, "next_atom_beyond_those_A": 3.24, "Voronoi_volume_A3": 19.5, "Bader_charge_e": 0.26}, "top_over_its_two_ends_eV": {"r²SCAN": [1.67, 1.67]}, "top_over_the_lowest_form_eV": {"r²SCAN": 1.67}}, {"hop": 2, "between_forms": ["A", "C"], "atoms_that_move_A": [["W", 2.69]], "W_at_the_top": {"neighbours_A": {"W": [2.67, 2.67, 2.67, 2.68, 2.68, 2.68]}, "next_atom_beyond_those_A": 3.37, "Voronoi_volume_A3": 19.6, "Bader_charge_e": 0.11}, "top_over_its_two_ends_eV": {"r²SCAN": [1.89, 1.86]}, "top_over_the_lowest_form_eV": {"r²SCAN": 1.89}}], "lowest_route_in_any_direction": {"hops_in_a_repeat": 7, "repeat_A": 2.74, "highest_hop": 2, "migration_barrier_eV": {"r²SCAN": 1.89, "PBEsol": 1.73, "RPBE": 1.67}}}, {"defect": "Mo as an interstitial, or on a site beside an interstitial W atom", "not_calculated": "The learned potential put this defect's forms, and any routes that it found, over 1 eV above another's."}], "at_the_boundary": [{"defect": "Mo on a site", "searched": {"PET-MAD": {"starts": 41, "forms": 26}, "r²SCAN": {"forms": 11}}, "forms": [{"form": "A", "Mo": {"height_A": 0.0, "neighbours_A": {"W": [2.5, 2.51, 2.61, 2.61, 2.85, 2.86, 2.86, 2.87]}, "next_atom_beyond_those_A": 3.32, "Voronoi_volume_A3": 16.7, "from_the_nearest_W_site_A": 0.02, "Bader_charge_e": 0.07}, "over_the_lowest_form_eV": {"r²SCAN": 0.0}}, {"form": "B", "Mo": {"height_A": 0.12, "neighbours_A": {"W": [2.52, 2.56, 2.6, 2.66, 2.76, 2.86, 2.87, 3.04, 3.06]}, "next_atom_beyond_those_A": 3.32, "Voronoi_volume_A3": 16.7, "from_the_nearest_W_site_A": 0.04, "Bader_charge_e": 0.08}, "over_the_lowest_form_eV": {"r²SCAN": 0.04}}, {"form": "C", "Mo": {"height_A": 0.01, "neighbours_A": {"W": [2.5, 2.5, 2.6, 2.61, 2.85, 2.86, 2.87, 2.87]}, "next_atom_beyond_those_A": 3.3, "Voronoi_volume_A3": 16.7, "from_the_nearest_W_site_A": 0.72, "Bader_charge_e": 0.07}, "over_the_lowest_form_eV": {"r²SCAN": 0.04}}], "lowest_form_over_the_lowest_state_of_Mo_here_eV": {"r²SCAN": 0.0, "PBEsol": 0.0, "RPBE": 0.0}}, {"defect": "Mo in place of W, with one W vacancy", "searched": {"PET-MAD": {"starts": 296, "forms": 360, "paths": 1116}, "r²SCAN": {"forms": 133, "paths": 25, "further_tops_looked_at": 45}}, "forms": [{"form": "A", "Mo": {"height_A": 0.19, "neighbours_A": {"W": [2.54, 2.65, 2.75, 2.76, 2.88, 2.89, 3.02, 3.14, 3.18, 3.2, 3.34, 3.34]}, "next_atom_beyond_those_A": 3.84, "Voronoi_volume_A3": 18.2, "from_the_nearest_W_site_A": 0.32, "Bader_charge_e": 0.18}, "emptiest_W_site_before_it_was_emptied": {"height_A": 0.32, "neighbours_A": {"W": [2.52, 2.58, 2.63, 2.66, 2.74, 2.78, 2.79, 2.94, 3.04]}, "next_atom_beyond_those_A": 3.29, "Voronoi_volume_A3": 16.1}, "nearest_atom_to_that_site_now_A": 1.6, "Mo_to_that_A": 4.73, "host_atoms_well_off_their_sites": 2, "over_the_lowest_form_eV": {"r²SCAN": 0.0}}, {"form": "B", "Mo": {"height_A": 0.18, "neighbours_A": {"W": [2.53, 2.67, 2.75, 2.75, 2.88, 2.91, 3.0, 3.15, 3.18, 3.26, 3.31, 3.34]}, "next_atom_beyond_those_A": 3.88, "Voronoi_volume_A3": 18.3, "from_the_nearest_W_site_A": 1.04, "Bader_charge_e": 0.19}, "emptiest_W_site_before_it_was_emptied": {"height_A": 0.32, "neighbours_A": {"W": [2.52, 2.58, 2.63, 2.66, 2.74, 2.78, 2.79, 2.94, 3.04]}, "next_atom_beyond_those_A": 3.29, "Voronoi_volume_A3": 16.1}, "nearest_atom_to_that_site_now_A": 1.67, "Mo_to_that_A": 1.67, "host_atoms_well_off_their_sites": 1, "over_the_lowest_form_eV": {"r²SCAN": 0.0}}, {"form": "C", "Mo": {"height_A": 0.16, "neighbours_A": {"W": [2.56, 2.65, 2.77, 2.78, 2.82, 2.9, 2.96, 3.03, 3.13, 3.14, 3.31, 3.36]}, "next_atom_beyond_those_A": 3.77, "Voronoi_volume_A3": 17.9, "from_the_nearest_W_site_A": 0.25, "Bader_charge_e": 0.22}, "emptiest_W_site_before_it_was_emptied": {"height_A": 0.32, "neighbours_A": {"W": [2.52, 2.58, 2.63, 2.66, 2.74, 2.78, 2.79, 2.94, 3.04]}, "next_atom_beyond_those_A": 3.29, "Voronoi_volume_A3": 16.1}, "nearest_atom_to_that_site_now_A": 1.61, "Mo_to_that_A": 4.89, "host_atoms_well_off_their_sites": 3, "over_the_lowest_form_eV": {"r²SCAN": 0.04}}, {"form": "D", "Mo": {"height_A": 1.06, "neighbours_A": {"W": [2.56, 2.62, 2.64, 2.68, 2.76, 2.83, 2.86, 2.98, 3.11, 3.17, 3.18, 3.3]}, "next_atom_beyond_those_A": 4.08, "Voronoi_volume_A3": 16.5, "from_the_nearest_W_site_A": 0.03, "Bader_charge_e": 0.07}, "emptiest_W_site_before_it_was_emptied": {"height_A": 0.32, "neighbours_A": {"W": [2.52, 2.58, 2.63, 2.66, 2.74, 2.78, 2.79, 2.94, 3.04]}, "next_atom_beyond_those_A": 3.29, "Voronoi_volume_A3": 16.1}, "nearest_atom_to_that_site_now_A": 1.65, "Mo_to_that_A": 2.92, "host_atoms_well_off_their_sites": 2, "over_the_lowest_form_eV": {"r²SCAN": 0.07}}, {"form": "E", "Mo": {"height_A": 0.23, "neighbours_A": {"W": [2.54, 2.59, 2.66, 2.67, 2.7, 2.75, 2.84, 3.11, 3.16]}, "next_atom_beyond_those_A": 3.65, "Voronoi_volume_A3": 17.7, "from_the_nearest_W_site_A": 0.5, "Bader_charge_e": 0.02}, "emptiest_W_site_before_it_was_emptied": {"height_A": 1.03, "neighbours_A": {"W": [2.62, 2.62, 2.67, 2.68, 2.74, 2.79, 2.85, 2.97, 3.1, 3.18, 3.21]}, "next_atom_beyond_those_A": 3.42, "Voronoi_volume_A3": 16.5}, "nearest_atom_to_that_site_now_A": 2.28, "Mo_to_that_A": 2.28, "over_the_lowest_form_eV": {"r²SCAN": 1.53}}, {"form": "F", "Mo": {"height_A": 1.35, "neighbours_A": {"W": [2.7, 2.81, 2.85, 2.89, 2.93, 2.98, 3.04, 3.09, 3.17, 3.24, 3.29, 3.3, 3.37]}, "next_atom_beyond_those_A": 3.66, "Voronoi_volume_A3": 19.6, "from_the_nearest_W_site_A": 0.12, "Bader_charge_e": 0.24}, "emptiest_W_site_before_it_was_emptied": {"height_A": 1.03, "neighbours_A": {"W": [2.62, 2.62, 2.67, 2.68, 2.74, 2.79, 2.85, 2.97, 3.1, 3.18, 3.21]}, "next_atom_beyond_those_A": 3.42, "Voronoi_volume_A3": 16.5}, "nearest_atom_to_that_site_now_A": 2.31, "Mo_to_that_A": 2.72, "over_the_lowest_form_eV": {"r²SCAN": 1.6}}, {"form": "G", "Mo": {"height_A": 1.47, "neighbours_A": {"W": [2.67, 2.73, 2.76, 2.77, 2.79, 2.88, 3.19, 3.22, 3.28, 3.29, 3.35, 3.36, 3.41, 3.42]}, "next_atom_beyond_those_A": 3.87, "Voronoi_volume_A3": 18.8, "from_the_nearest_W_site_A": 0.06, "Bader_charge_e": 0.23}, "emptiest_W_site_before_it_was_emptied": {"height_A": 0.32, "neighbours_A": {"W": [2.52, 2.58, 2.63, 2.66, 2.74, 2.78, 2.79, 2.94, 3.04]}, "next_atom_beyond_those_A": 3.29, "Voronoi_volume_A3": 16.1}, "nearest_atom_to_that_site_now_A": 1.69, "Mo_to_that_A": 3.39, "host_atoms_well_off_their_sites": 2, "over_the_lowest_form_eV": {"r²SCAN": 1.63}}, {"form": "H", "Mo": {"height_A": 0.95, "neighbours_A": {"W": [2.61, 2.67, 2.67, 2.7, 2.74, 2.75, 2.99, 3.08, 3.09, 3.11, 3.2, 3.23]}, "next_atom_beyond_those_A": 3.98, "Voronoi_volume_A3": 17.2, "from_the_nearest_W_site_A": 0.18, "Bader_charge_e": 0.12}, "emptiest_W_site_before_it_was_emptied": {"height_A": 1.03, "neighbours_A": {"W": [2.62, 2.62, 2.67, 2.68, 2.74, 2.79, 2.85, 2.97, 3.1, 3.18, 3.21]}, "next_atom_beyond_those_A": 3.42, "Voronoi_volume_A3": 16.5}, "nearest_atom_to_that_site_now_A": 2.27, "Mo_to_that_A": 2.52, "over_the_lowest_form_eV": {"r²SCAN": 1.64}}, {"form": "I", "Mo": {"height_A": 1.03, "neighbours_A": {"W": [2.61, 2.62, 2.67, 2.68, 2.71, 2.79, 2.83, 3.02, 3.08, 3.18, 3.19]}, "next_atom_beyond_those_A": 3.62, "Voronoi_volume_A3": 16.8, "from_the_nearest_W_site_A": 0.03, "Bader_charge_e": 0.02}, "emptiest_W_site_before_it_was_emptied": {"height_A": 1.56, "neighbours_A": {"W": [2.72, 2.73, 2.78, 2.78, 2.79, 2.81, 2.82]}, "next_atom_beyond_those_A": 3.18, "Voronoi_volume_A3": 18.0}, "nearest_atom_to_that_site_now_A": 2.67, "Mo_to_that_A": 3.4, "over_the_lowest_form_eV": {"r²SCAN": 2.52}}], "main_hops": [{"hop": 1, "between_forms": ["one that isn't listed", "one that isn't listed"], "atoms_that_move_A": [["W", 2.59], ["Mo", 2.59], ["W", 2.38], ["W", 2.07], ["W", 1.55], ["W", 1.06], ["W", 0.89]], "Mo_at_the_top": {"height_A": 0.12, "neighbours_A": {"W": [2.58, 2.62, 2.7, 2.74, 2.78, 2.96, 3.11, 3.23]}, "next_atom_beyond_those_A": 3.35, "Voronoi_volume_A3": 19.6, "Bader_charge_e": 0.18}, "top_over_the_lowest_form_eV": {"r²SCAN": 2.88}}, {"hop": 2, "between_forms": ["one that isn't listed", "one that isn't listed"], "atoms_that_move_A": [["Mo", 2.58], ["W", 2.52], ["W", 1.24], ["W", 0.83]], "Mo_at_the_top": {"height_A": 0.1, "neighbours_A": {"W": [2.61, 2.64, 2.64, 2.74, 2.75]}, "next_atom_beyond_those_A": 3.06, "Voronoi_volume_A3": 19.5, "Bader_charge_e": 0.18}, "top_over_the_lowest_form_eV": {"r²SCAN": 2.97}}, {"hop": 3, "between_forms": ["D", "E"], "atoms_that_move_A": [["Mo", 2.6], ["W", 2.46], ["W", 0.97], ["W", 0.88]], "Mo_at_the_top": {"height_A": 0.31, "neighbours_A": {"W": [2.52, 2.58, 2.61, 2.62, 2.65, 2.76, 2.79, 2.94]}, "next_atom_beyond_those_A": 3.22, "Voronoi_volume_A3": 16.2, "Bader_charge_e": -0.03}, "top_over_its_two_ends_eV": {"r²SCAN": [2.91, 1.45]}, "top_over_the_lowest_form_eV": {"r²SCAN": 2.99}}, {"hop": 4, "between_forms": ["I", "H"], "atoms_that_move_A": [["W", 2.73], ["Mo", 2.51]], "Mo_at_the_top": {"height_A": 1.06, "neighbours_A": {"W": [2.58, 2.58, 2.63, 2.66, 2.82, 2.85, 2.93, 3.01, 3.05, 3.08, 3.14, 3.2]}, "next_atom_beyond_those_A": 4.16, "Voronoi_volume_A3": 16.3, "Bader_charge_e": 0.05}, "top_over_its_two_ends_eV": {"r²SCAN": [0.8, 1.68]}, "top_over_the_lowest_form_eV": {"r²SCAN": 3.32}}, {"hop": 5, "between_forms": ["one that isn't listed", "one that isn't listed"], "atoms_that_move_A": [["W", 2.66], ["W", 1.3]], "W_at_the_top": {"height_A": 1.95, "neighbours_A": {"W": [2.57, 2.64, 2.74, 2.8, 2.86, 2.89], "Mo": [2.79]}, "next_atom_beyond_those_A": 3.19, "Voronoi_volume_A3": 19.5, "Bader_charge_e": 0.01}, "top_over_the_lowest_form_eV": {"r²SCAN": 3.67}}, {"hop": 6, "between_forms": ["F", "G"], "atoms_that_move_A": [["W", 2.89], ["W", 2.64], ["W", 1.84], ["W", 1.06], ["W", 0.88], ["W", 0.86]], "W_at_the_top": {"height_A": 1.94, "neighbours_A": {"Mo": [2.55], "W": [2.64, 2.73, 2.79, 2.82, 2.88, 2.91]}, "next_atom_beyond_those_A": 3.2, "Voronoi_volume_A3": 19.7, "Bader_charge_e": 0.03}, "top_over_its_two_ends_eV": {"r²SCAN": [2.14, 2.11]}, "top_over_the_lowest_form_eV": {"r²SCAN": 3.74}}], "lowest_route_along_[001]": {"hops_in_a_repeat": 28, "repeat_A": {"[001]": 12.68, "[1-20]": 0.0}, "highest_hop": 3, "migration_barrier_eV": {"r²SCAN": 2.99, "PBEsol": 2.96, "RPBE": 2.84}}, "lowest_route_along_[1-20]": {"hops_in_a_repeat": 14, "repeat_A": {"[001]": 0.0, "[1-20]": 7.09}, "highest_hop": 6, "migration_barrier_eV": {"r²SCAN": 3.74, "PBEsol": 3.73, "RPBE": 3.49}}}, {"defect": "Mo as an interstitial, or on a site beside an interstitial W atom", "searched": {"PET-MAD": {"starts": 339, "forms": 196, "paths": 1925}, "r²SCAN": {"forms": 61, "paths": 30, "further_tops_looked_at": 29}}, "forms": [{"form": "A", "Mo": {"height_A": 0.13, "neighbours_A": {"W": [2.3, 2.42, 2.55, 2.64, 2.78, 2.79]}, "next_atom_beyond_those_A": 3.03, "Voronoi_volume_A3": 15.9, "from_the_nearest_W_site_A": 1.75, "Bader_charge_e": -0.06}, "over_the_lowest_form_eV": {"r²SCAN": 0.0}}, {"form": "B", "Mo": {"height_A": 0.18, "neighbours_A": {"W": [2.45, 2.48, 2.59, 2.62, 2.62, 2.7, 2.84, 2.85, 3.16, 3.18, 3.18]}, "next_atom_beyond_those_A": 3.57, "Voronoi_volume_A3": 15.4, "from_the_nearest_W_site_A": 1.54, "Bader_charge_e": 0.04}, "host_atoms_well_off_their_sites": 4, "over_the_lowest_form_eV": {"r²SCAN": 0.03}}, {"form": "C", "Mo": {"height_A": 1.5, "neighbours_A": {"W": [2.42, 2.48, 2.61, 2.65, 2.67, 2.75, 2.8, 2.88, 2.94, 3.01]}, "next_atom_beyond_those_A": 3.31, "Voronoi_volume_A3": 15.1, "from_the_nearest_W_site_A": 1.35, "Bader_charge_e": 0.01}, "W_atom_farthest_off_a_site": {"height_A": 0.17, "neighbours_A": {"W": [2.48, 2.6, 2.62, 2.63, 2.69, 2.83, 2.85, 3.14, 3.18, 3.18], "Mo": [2.48]}, "next_atom_beyond_those_A": 3.56, "Voronoi_volume_A3": 15.5, "from_the_nearest_W_site_A": 1.52}, "Mo_to_that_A": 2.48, "host_atoms_well_off_their_sites": 4, "over_the_lowest_form_eV": {"r²SCAN": 0.05}}, {"form": "D", "Mo": {"height_A": 0.14, "neighbours_A": {"W": [2.3, 2.47, 2.5, 2.63, 2.77, 2.78]}, "next_atom_beyond_those_A": 3.09, "Voronoi_volume_A3": 15.9, "from_the_nearest_W_site_A": 1.69, "Bader_charge_e": -0.04}, "over_the_lowest_form_eV": {"r²SCAN": 0.06}}, {"form": "E", "Mo": {"height_A": 0.06, "neighbours_A": {"W": [2.28, 2.56, 2.57, 2.59, 2.6]}, "next_atom_beyond_those_A": 2.99, "Voronoi_volume_A3": 16.3, "from_the_nearest_W_site_A": 1.59, "Bader_charge_e": -0.07}, "host_atoms_well_off_their_sites": 1, "over_the_lowest_form_eV": {"r²SCAN": 0.1}}, {"form": "F", "Mo": {"height_A": 0.0, "neighbours_A": {"W": [2.33, 2.33, 2.59, 2.6, 2.81, 2.81, 2.93, 2.94, 2.99, 3.0]}, "next_atom_beyond_those_A": 3.79, "Voronoi_volume_A3": 14.8, "from_the_nearest_W_site_A": 1.68, "Bader_charge_e": -0.22}, "over_the_lowest_form_eV": {"r²SCAN": 0.31}}, {"form": "G", "Mo": {"height_A": 0.03, "neighbours_A": {"W": [2.32, 2.33]}, "next_atom_beyond_those_A": 2.59, "Voronoi_volume_A3": 14.9, "from_the_nearest_W_site_A": 1.66, "Bader_charge_e": -0.2}, "over_the_lowest_form_eV": {"r²SCAN": 0.35}}, {"form": "H", "Mo": {"height_A": 1.13, "neighbours_A": {"W": [2.68, 2.69, 2.71, 2.72, 2.74, 2.74, 2.75, 2.77, 3.08, 3.09, 3.17, 3.17, 3.26]}, "next_atom_beyond_those_A": 3.78, "Voronoi_volume_A3": 15.9, "from_the_nearest_W_site_A": 0.14, "Bader_charge_e": 0.11}, "W_atom_farthest_off_a_site": {"height_A": 0.05, "neighbours_A": {"W": [2.32, 2.55, 2.58, 2.59, 2.61]}, "next_atom_beyond_those_A": 2.99, "Voronoi_volume_A3": 16.5, "from_the_nearest_W_site_A": 1.55}, "Mo_to_that_A": 3.08, "host_atoms_well_off_their_sites": 1, "over_the_lowest_form_eV": {"r²SCAN": 0.39}}, {"form": "I", "Mo": {"height_A": 1.12, "neighbours_A": {"W": [2.59, 2.62, 2.65, 2.69, 2.69, 2.75, 2.87, 2.99, 3.1, 3.17, 3.18, 3.2]}, "next_atom_beyond_those_A": 3.48, "Voronoi_volume_A3": 16.2, "from_the_nearest_W_site_A": 0.1, "Bader_charge_e": 0.07}, "W_atom_farthest_off_a_site": {"height_A": 0.0, "neighbours_A": {"W": [2.35, 2.36, 2.6, 2.61, 2.77, 2.81, 2.93, 2.94, 2.98, 3.0]}, "next_atom_beyond_those_A": 3.77, "Voronoi_volume_A3": 15.0, "from_the_nearest_W_site_A": 1.77}, "Mo_to_that_A": 3.77, "host_atoms_well_off_their_sites": 1, "over_the_lowest_form_eV": {"r²SCAN": 0.43}}], "main_hops": [{"hop": 1, "between_forms": ["E", "one that isn't listed"], "atoms_that_move_A": [["Mo", 2.7]], "Mo_at_the_top": {"height_A": 0.04, "neighbours_A": {"W": [2.32, 2.37, 2.49, 2.7, 2.83, 2.88]}, "next_atom_beyond_those_A": 3.02, "Voronoi_volume_A3": 15.6, "Bader_charge_e": -0.16}, "top_over_the_lowest_form_eV": {"r²SCAN": 0.47}}, {"hop": 2, "between_forms": ["D", "F"], "atoms_that_move_A": [["Mo", 2.43], ["W", 1.35], ["W", 1.28], ["W", 1.24], ["W", 1.04], ["W", 0.97]], "Mo_at_the_top": {"height_A": 0.04, "neighbours_A": {"W": [2.31, 2.36, 2.49, 2.7, 2.83, 2.9]}, "next_atom_beyond_those_A": 3.02, "Voronoi_volume_A3": 15.6, "Bader_charge_e": -0.15}, "top_over_its_two_ends_eV": {"r²SCAN": [0.42, 0.17]}, "top_over_the_lowest_form_eV": {"r²SCAN": 0.48}}, {"hop": 3, "between_forms": ["G", "E"], "atoms_that_move_A": [["W", 1.17], ["W", 0.84], ["W", 0.83]], "W_at_the_top": {"height_A": 0.1, "neighbours_A": {"W": [2.52, 2.59, 2.6, 2.67, 2.72, 2.78], "Mo": [2.61]}, "next_atom_beyond_those_A": 3.21, "Voronoi_volume_A3": 16.4, "Bader_charge_e": 0.02}, "top_over_its_two_ends_eV": {"r²SCAN": [0.19, 0.44]}, "top_over_the_lowest_form_eV": {"r²SCAN": 0.54}}, {"hop": 4, "between_forms": ["I", "I"], "atoms_that_move_A": [["W", 2.94], ["W", 2.72], ["W", 2.6]], "W_at_the_top": {"height_A": 0.77, "neighbours_A": {"W": [2.4, 2.47, 2.56, 2.62, 2.8, 3.01, 3.02]}, "next_atom_beyond_those_A": 3.07, "Voronoi_volume_A3": 16.3, "Bader_charge_e": -0.11}, "top_over_its_two_ends_eV": {"r²SCAN": [1.96, 1.96]}, "top_over_the_lowest_form_eV": {"r²SCAN": 2.4}}, {"hop": 5, "between_forms": ["H", "D"], "atoms_that_move_A": [["Mo", 3.18], ["W", 2.69], ["W", 1.81]], "Mo_at_the_top": {"height_A": 0.74, "neighbours_A": {"W": [2.37, 2.46, 2.59, 2.62, 2.73]}, "next_atom_beyond_those_A": 3.05, "Voronoi_volume_A3": 16.3, "Bader_charge_e": -0.0}, "top_over_its_two_ends_eV": {"r²SCAN": [2.02, 2.35]}, "top_over_the_lowest_form_eV": {"r²SCAN": 2.41}}], "lowest_route_along_[001]": {"hops_in_a_repeat": 9, "repeat_A": {"[001]": 12.68, "[1-20]": 0.0}, "highest_hop": 3, "migration_barrier_eV": {"r²SCAN": 0.54, "PBEsol": 0.63, "RPBE": 0.7}}, "lowest_route_along_[1-20]": {"hops_in_a_repeat": 14, "repeat_A": {"[001]": 0.0, "[1-20]": 7.09}, "highest_hop": 5, "migration_barrier_eV": {"r²SCAN": 2.41, "PBEsol": 2.35, "RPBE": 2.36}}}], "result": {"in the perfect crystal": {"carried_in_r²SCAN_by": "Mo in place of W, with one W vacancy", "activation_energy_eV": {"r²SCAN": 5.43, "PBEsol": 5.1, "RPBE": 4.82}}, "along [001]": {"carried_in_r²SCAN_by": "Mo as an interstitial, or on a site beside an interstitial W atom", "activation_energy_eV": {"r²SCAN": 3.11, "PBEsol": 3.08, "RPBE": 2.94}}, "along [1-20]": {"carried_in_r²SCAN_by": "Mo in place of W, with one W vacancy", "activation_energy_eV": {"r²SCAN": 4.35, "PBEsol": 4.27, "RPBE": 3.95}}, "segregation_energy_eV_negative_if_bound": {"r²SCAN": -0.23, "PBEsol": -0.21, "RPBE": -0.2}, "easiest_top_over_the_lowest_state_in_the_perfect_crystal_eV": {"r²SCAN": 2.88, "PBEsol": 2.87, "RPBE": 2.74}, "easiest_direction_less_the_perfect_crystal_eV": {"r²SCAN": -2.32, "PBEsol": -2.02, "RPBE": -1.88}, "agreement": "The methods agree on the sign. In r²SCAN, PBEsol and RPBE the activation energy is lower along the boundary. They span 0.44 eV, or 19% of the largest.", "with_the_segregation_energy_counted": {"about": "That difference plus the segregation energy is the change in the activation energy of the flux of Mo, while it's dilute and in equilibrium with the perfect crystal. A strongly bound one soon fills its sites, and then gains less.", "easiest_direction_less_the_perfect_crystal_eV": {"r²SCAN": -2.54, "PBEsol": -2.22, "RPBE": -2.08}, "agreement": "The methods agree on the sign. In r²SCAN, PBEsol and RPBE that flux has a lower activation energy along the boundary. They span 0.46 eV, or 18% of the largest."}, "log10_rates": {"about": "The common logarithm of (kT/h) exp(−E/kT), per second, with that activation energy as E. The prefactor is assumed, and entropies and correlation are left out, so it may be off by a few powers of ten.", "at_100_C": {"easiest direction": {"r²SCAN": -29.1, "PBEsol": -28.7, "RPBE": -26.8, "spread": 2.3}, "perfect crystal": {"r²SCAN": -60.4, "PBEsol": -56.0, "RPBE": -52.2, "spread": 8.2}}, "at_400_C": {"easiest direction": {"r²SCAN": -10.1, "PBEsol": -9.9, "RPBE": -8.9, "spread": 1.2}, "perfect crystal": {"r²SCAN": -27.5, "PBEsol": -25.0, "RPBE": -22.9, "spread": 4.6}}}}, "structures": {"of": "Mo as an interstitial, or on a site beside an interstitial W atom, at the boundary, relaxed in r²SCAN", "cell_A": [[12.676, 0.0, 0.0], [0.0, 7.0861, 0.0], [0.0, 0.0, 26.4684]], "boundary_at_z_A": 13.23, "symbols": "W W W W W W W W W W W W W W W W W W W W W W W W W W W W W W W W W W W W W W W W W W W W W W W W W W W W W W W W W W W W W W W W W W W W W W W W W W W W W W W W W W W W W W W W W W W W W W W W W W W W W W W W W W W W W W W W W W W W W W W W W W W W W W W W W W W W W W W W W W W W W W W W W W Mo", "lowest_form_A": [[3.17, 1.64, 0.0], [10.77, 1.75, 0.14], [0.67, 1.76, 0.32], [5.54, 4.14, 1.03], [8.75, 4.18, 1.05], [2.37, 4.17, 1.06], [11.91, 4.21, 1.06], [7.13, 6.47, 1.43], [4.02, 6.43, 1.46], [10.3, 6.39, 1.52], [0.83, 6.36, 1.56], [5.5, 6.36, 24.9], [8.72, 6.39, 24.95], [2.32, 6.43, 25.01], [11.88, 6.47, 25.04], [7.11, 4.21, 25.4], [3.97, 4.17, 25.41], [10.26, 4.18, 25.42], [0.79, 4.14, 25.44], [5.67, 1.76, 26.15], [8.24, 1.75, 26.32], [5.56, 1.43, 2.28], [8.8, 1.4, 2.38], [2.38, 1.38, 2.47], [11.91, 1.37, 2.51], [7.16, 3.52, 3.06], [3.97, 3.53, 3.08], [10.35, 3.52, 3.1], [0.81, 3.51, 3.12], [5.57, 5.68, 3.68], [8.75, 5.67, 3.71], [2.4, 5.66, 3.75], [11.92, 5.66, 3.77], [7.16, 0.68, 4.42], [3.99, 0.67, 4.45], [10.33, 0.67, 4.48], [0.82, 0.67, 4.51], [5.57, 2.81, 5.14], [8.75, 2.81, 5.16], [2.4, 2.81, 5.22], [11.92, 2.81, 5.23], [7.16, 4.93, 5.81], [3.98, 4.93, 5.85], [10.34, 4.94, 5.86], [0.82, 4.93, 5.9], [5.57, -0.04, 6.52], [8.75, -0.04, 6.54], [2.4, 7.05, 6.61], [11.93, 7.04, 6.62], [7.16, 2.08, 7.22], [3.97, 2.08, 7.28], [10.36, 2.08, 7.28], [0.82, 2.08, 7.34], [5.57, 4.2, 7.92], [8.76, 4.2, 7.93], [2.4, 4.21, 8.01], [11.93, 4.2, 8.02], [7.16, 6.3, 8.56], [3.98, 6.33, 8.68], [10.36, 6.32, 8.69], [0.83, 6.34, 8.76], [5.53, 1.37, 9.31], [8.81, 1.36, 9.3], [2.4, 1.35, 9.48], [11.93, 1.34, 9.51], [7.15, 3.47, 9.99], [4.0, 3.48, 10.09], [10.32, 3.47, 10.1], [0.83, 3.49, 10.13], [5.56, 5.62, 10.66], [8.78, 5.58, 10.67], [2.46, 5.62, 10.85], [11.91, 5.59, 10.92], [7.23, 0.64, 11.1], [3.98, 0.62, 11.7], [10.34, 0.58, 11.73], [0.8, 0.58, 11.79], [5.55, 2.76, 12.16], [8.71, 2.74, 12.16], [2.41, 2.92, 12.18], [11.88, 2.93, 12.2], [7.08, 4.9, 12.65], [4.54, 5.38, 13.21], [9.51, 5.44, 13.26], [1.99, 5.4, 13.42], [12.03, 5.39, 13.54], [7.12, 2.94, 14.39], [3.88, 2.99, 14.32], [10.32, 2.98, 14.31], [0.77, 2.94, 14.3], [5.26, 0.77, 15.04], [8.85, 0.77, 15.01], [2.31, 0.73, 14.77], [11.87, 0.76, 14.81], [7.09, 5.68, 15.52], [3.83, 5.71, 15.72], [10.31, 5.73, 15.76], [0.76, 5.75, 15.79], [5.48, 3.61, 16.4], [8.71, 3.62, 16.4], [2.31, 3.59, 16.4], [11.87, 3.6, 16.4], [7.09, 1.44, 17.05], [3.87, 1.47, 17.11], [10.3, 1.47, 17.09], [0.75, 1.46, 17.06], [5.51, 6.42, 17.77], [8.68, 6.43, 17.78], [2.32, 6.43, 17.8], [11.86, 6.43, 17.81], [7.09, 4.3, 18.45], [3.91, 4.3, 18.5], [10.27, 4.3, 18.52], [0.75, 4.29, 18.54], [5.51, 2.16, 19.17], [8.69, 2.16, 19.17], [2.33, 2.16, 19.19], [11.85, 2.16, 19.19], [7.1, 7.11, 19.86], [3.92, 7.12, 19.89], [10.27, 0.04, 19.9], [0.75, 0.04, 19.93], [5.51, 5.0, 20.59], [8.68, 5.0, 20.6], [2.34, 5.0, 20.63], [11.85, 5.0, 20.63], [7.1, 2.87, 21.24], [3.93, 2.87, 21.27], [10.27, 2.87, 21.29], [0.76, 2.87, 21.32], [5.52, 0.72, 21.96], [8.69, 0.72, 21.98], [2.33, 0.72, 22.02], [11.85, 0.73, 22.04], [7.1, 5.7, 22.71], [3.93, 5.7, 22.73], [10.27, 5.71, 22.75], [0.76, 5.72, 22.79], [5.53, 3.54, 23.35], [8.67, 3.56, 23.36], [2.36, 3.56, 23.38], [11.85, 3.56, 23.39], [7.11, 1.39, 23.96], [3.95, 1.41, 24.0], [10.22, 1.42, 24.09], [0.77, 1.45, 24.18], [6.94, 0.35, 13.36]], "top_of_the_easiest_route_A": [[3.17, 1.64, 0.0], [10.77, 1.75, 0.14], [0.67, 1.76, 0.32], [5.54, 4.14, 1.03], [8.75, 4.18, 1.05], [2.37, 4.17, 1.06], [11.91, 4.21, 1.06], [7.13, 6.47, 1.43], [4.02, 6.43, 1.46], [10.3, 6.39, 1.52], [0.83, 6.36, 1.56], [5.5, 6.36, 24.9], [8.72, 6.39, 24.95], [2.32, 6.43, 25.01], [11.88, 6.47, 25.04], [7.11, 4.21, 25.4], [3.97, 4.17, 25.41], [10.26, 4.18, 25.42], [0.79, 4.14, 25.44], [5.67, 1.76, 26.15], [8.24, 1.75, 26.32], [5.55, 1.44, 2.28], [8.78, 1.41, 2.38], [2.37, 1.39, 2.47], [11.9, 1.38, 2.51], [7.15, 3.54, 3.07], [3.96, 3.54, 3.09], [10.33, 3.54, 3.1], [0.79, 3.53, 3.12], [5.55, 5.7, 3.68], [8.72, 5.69, 3.72], [2.38, 5.68, 3.75], [11.89, 5.67, 3.77], [7.13, 0.7, 4.43], [3.97, 0.7, 4.46], [10.3, 0.69, 4.49], [0.8, 0.69, 4.51], [5.54, 2.84, 5.15], [8.72, 2.84, 5.17], [2.37, 2.83, 5.21], [11.89, 2.84, 5.23], [7.12, 4.97, 5.83], [3.95, 4.96, 5.85], [10.3, 4.96, 5.86], [0.79, 4.96, 5.89], [5.53, -0.0, 6.53], [8.71, -0.0, 6.55], [2.37, 7.08, 6.6], [11.88, 7.07, 6.62], [7.11, 2.12, 7.25], [3.94, 2.12, 7.28], [10.3, 2.12, 7.3], [0.78, 2.11, 7.33], [5.52, 4.25, 7.92], [8.7, 4.25, 7.94], [2.36, 4.24, 7.99], [11.87, 4.24, 8.02], [7.11, 6.38, 8.63], [3.92, 6.38, 8.67], [10.29, 6.37, 8.7], [0.78, 6.36, 8.74], [5.49, 1.41, 9.34], [8.7, 1.4, 9.35], [2.35, 1.38, 9.47], [11.89, 1.38, 9.46], [7.08, 3.55, 10.01], [3.94, 3.53, 10.07], [10.26, 3.54, 10.09], [0.78, 3.52, 10.12], [5.48, 5.69, 10.65], [8.66, 5.69, 10.7], [2.39, 5.65, 10.82], [11.86, 5.62, 10.89], [6.94, 0.75, 11.4], [3.89, 0.67, 11.7], [10.35, 0.68, 11.54], [0.77, 0.58, 11.77], [5.52, 2.88, 12.13], [8.63, 2.82, 12.03], [2.4, 2.95, 12.18], [11.87, 2.89, 12.17], [6.97, 5.11, 12.78], [4.43, 5.37, 13.09], [9.61, 4.95, 13.13], [1.95, 5.39, 13.41], [12.07, 5.34, 13.52], [7.19, 2.83, 14.28], [3.95, 2.91, 14.28], [10.34, 2.75, 14.32], [0.79, 2.89, 14.3], [5.63, 0.6, 14.71], [8.82, 0.77, 15.42], [2.42, 0.7, 14.78], [11.91, 0.68, 14.86], [7.19, 5.62, 15.52], [3.94, 5.67, 15.65], [10.36, 5.67, 15.71], [0.82, 5.7, 15.79], [5.56, 3.54, 16.33], [8.75, 3.58, 16.4], [2.38, 3.55, 16.36], [11.91, 3.56, 16.39], [7.08, 1.42, 17.12], [3.97, 1.39, 16.99], [10.41, 1.45, 17.2], [0.82, 1.41, 17.05], [5.56, 6.37, 17.72], [8.73, 6.34, 17.85], [2.4, 6.39, 17.77], [11.91, 6.38, 17.81], [7.14, 4.25, 18.45], [3.97, 4.25, 18.46], [10.33, 4.26, 18.52], [0.82, 4.25, 18.52], [5.53, 2.12, 19.16], [8.73, 2.14, 19.21], [2.39, 2.12, 19.16], [11.93, 2.13, 19.22], [7.13, 7.08, 19.87], [3.96, 7.08, 19.86], [10.32, 0.0, 19.93], [0.81, 0.0, 19.92], [5.54, 4.97, 20.58], [8.72, 4.97, 20.62], [2.38, 4.97, 20.6], [11.9, 4.97, 20.64], [7.12, 2.84, 21.24], [3.96, 2.84, 21.25], [10.3, 2.84, 21.3], [0.8, 2.84, 21.32], [5.54, 0.69, 21.96], [8.72, 0.7, 21.99], [2.37, 0.7, 22.0], [11.89, 0.71, 22.04], [7.12, 5.68, 22.71], [3.95, 5.68, 22.72], [10.3, 5.7, 22.76], [0.79, 5.7, 22.78], [5.55, 3.53, 23.35], [8.68, 3.54, 23.37], [2.38, 3.54, 23.38], [11.87, 3.55, 23.4], [7.12, 1.38, 23.96], [3.96, 1.4, 23.99], [10.24, 1.41, 24.09], [0.79, 1.44, 24.18], [8.44, 0.19, 13.25]]}, "notes_on_the_results": {"doubts": ["For Mo in place of W, with one W vacancy, at the boundary: in this narrow cell it can travel through its periodic image, by a closed row of displaced atoms or by leaving a part of itself behind, which is no lone defect's route. Such forms, and the hops whose proposed paths do so, were set aside. ", "For Mo in place of W, with one W vacancy, at the boundary: its highest hop along [001] moves 4 atoms at once, by 6.9 Å in all, in a cell only 7.1 Å wide, so its barrier may depend on that width.", "For Mo in place of W, with one W vacancy, at the boundary: its highest hop along [1-20] moves 6 atoms at once, by 10.2 Å in all, in a cell only 7.1 Å wide, so its barrier may depend on that width.", "For Mo as an interstitial, or on a site beside an interstitial W atom, at the boundary: in this narrow cell it can travel through its periodic image, by a closed row of displaced atoms or by leaving a part of itself behind, which is no lone defect's route. Such forms, and the hops whose proposed paths do so, were set aside. ", "For Mo as an interstitial, or on a site beside an interstitial W atom, at the boundary: its highest hop along [1-20] moves 3 atoms at once, by 7.7 Å in all, in a cell only 7.1 Å wide, so its barrier may depend on that width."]}, "run_times": ["search for forms and paths on the learned potential PET-MAD, 50 runs (127 to 147 atoms): 2 to 2,754 s each on 8 vCPUs (AMD EPYC, Intel Xeon).", "search for forms and paths on the learned potential PET-MAD, 4 runs (145 to 147 atoms): 1,426 to 6,890 s each on 16 vCPUs (AMD EPYC, Intel Xeon).", "force constants on the learned potential PET-MAD, from which DFT's optimiser starts, 60 runs (145 to 147 atoms): 33 to 618 s each on 8 vCPUs (AMD EPYC, AMD EPYC 9755, Intel Xeon).", "r²SCAN relaxations of forms, paths and saddles in the DFT code, 67 runs (145 to 147 atoms): 11 to 471 s each on one H100.", "r²SCAN single point, with a search for lower electronic states, in the DFT code, 41 runs (127 to 147 atoms): 32 to 57 s each on one H100.", "PBEsol stresses of the perfect crystal, for its lattice, in the DFT code (1 atoms): 4 s on 16 vCPUs (AMD EPYC).", "PBEsol single point, with a search for lower electronic states, in the DFT code, 17 runs (127 to 147 atoms): 14 to 29 s each on one H100.", "RPBE stresses of the perfect crystal, for its lattice, in the DFT code (1 atoms): 5 s on 16 vCPUs (AMD EPYC).", "RPBE single point, with a search for lower electronic states, in the DFT code, 17 runs (127 to 147 atoms): 14 to 30 s each on one H100.", "PBEsol single point, with a search for lower electronic states, in the DFT code, 2 runs (128 to 146 atoms): 88 to 849 s each on 16 vCPUs (AMD EPYC, Intel Xeon).", "RPBE single point, with a search for lower electronic states, in the DFT code, 2 runs (128 to 146 atoms): 81 to 449 s each on 16 vCPUs (AMD EPYC, Intel Xeon).", "r²SCAN relaxations of forms, paths and saddles in the DFT code, 7 runs (127 to 128 atoms): 343 to 1,699 s each on 8 vCPUs (AMD EPYC 9755)."]}